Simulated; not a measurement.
{"formula": "WP2", "space_group": "Cmc2_1", "property": "Seebeck coefficient against doping and temperature", "of": {"carriers": "holes"}, "method": {"name": "Boltzmann equation at a constant relaxation time, on HSE06's bands with spin–orbit coupling, as our own script fitted them to its levels and r²SCAN's", "program": "The DFT code and BoltzTraP2 26.3.1", "known_error": "In our tests on five undoped semimetals at 300 K, it had the wrong sign in two, and missed the measured coefficients by 8 to 79 μV/K, while it gave another, Fe₂VAl, a false gap of about 1 eV. In later tests with the DFT code on ScAs and WSi₂, whose bands overlap by over 1 eV, it had the right signs, and missed their small coefficients by up to 7 μV/K. Our only test on a doped crystal whose bands overlap by over 0.1 eV in r²SCAN was Cu₃SbSe₄, which is really a semiconductor, and there it missed measured coefficients by up to 370 μV/K."}, "notes": ["BoltzTraP2 interpolated the bands from 606 k-points that symmetry leaves distinct, and misses further points near the edges by about 6 meV.", "Each mass is that of one parabolic band with as many holes and the same conductivity or Seebeck coefficient. Those are of the holes alone, and count the undoped crystal's own among them.", "The values without an axis are for grains of all orientations side by side.", "While one sign of carrier conducts, the coefficient depends on how the relaxation time changes with energy, and not on its length. The second set of values has scattering in proportion to the density of states, which in doped crystals missed measurements by more, nearly always falling short, and sometimes had the wrong sign. Among undoped semimetals it had the measured sign in CoSi, NbP, NbAs, TaAs and ScAs, but on r²SCAN's bands not in Fe₂VAl.", "Doping only moves the Fermi level in the static crystal's bands, which is crude at 10²¹ per cm³. Phonon drag and polarons are left out, and whether the crystal can be so doped or so heated isn't calculated.", "The remaining notes are on the crystal's structure and ground state.", "A real form can lie above another if it is made at high pressure or temperature. DFT can also misrank two forms, as r²SCAN puts rutile above anatase, and hcp Co above bcc."], "caution": "Some of these results are doubtful; see the notes after them.", "structure": {"cell": {"a": 3.184, "b": 11.17, "c": 4.99}, "sites": [["W", "4a", 0, 0.0934, 0], ["P", "4a", 0, 0.2994, 0.1986], ["P", "4a", 0, 0.4308, 0.8815]], "relaxed_in": "r²SCAN", "starting_structure": "a measured one from the Crystallography Open Database"}, "values": {"net_doping_per_cm3": [1e+18, 1e+19, 1e+20, 1e+21], "seebeck_coefficient_microvolt_per_K": {"300 K": [3, 3, 3, 2], "600 K": [3, 3, 3, 6], "900 K": [1, 1, 2, 11]}, "seebeck_coefficient_with_scattering_by_density_of_states_microvolt_per_K": {"300 K": [-1, -1, 1, 2], "600 K": [-34, -33, -30, -6], "900 K": [-54, -54, -51, -24]}, "seebeck_coefficient_by_axis_microvolt_per_K": {"a": {"300 K": [3, 3, 3, 1], "600 K": [3, 3, 3, 3], "900 K": [1, 1, 2, 6]}, "b": {"300 K": [-13, -13, -13, -12], "600 K": [-23, -23, -23, -18], "900 K": [-30, -30, -29, -19]}, "c": {"300 K": [12, 12, 12, 10], "600 K": [18, 18, 18, 20], "900 K": [20, 20, 21, 29]}}, "conductivity_over_relaxation_time_1e18_per_ohm_m_s": {"300 K": [93, 93, 93, 96], "600 K": [94, 94, 94, 97], "900 K": [96, 96, 96, 98]}, "conductivity_over_relaxation_time_by_axis_1e18_per_ohm_m_s": {"a": {"300 K": [100, 100, 110, 110], "600 K": [100, 100, 110, 110], "900 K": [110, 110, 110, 110]}, "b": {"300 K": [66, 65, 64, 55], "600 K": [66, 66, 65, 57], "900 K": [69, 68, 67, 60]}, "c": {"300 K": [110, 110, 110, 120], "600 K": [110, 110, 110, 130], "900 K": [110, 110, 110, 130]}}, "undoped_seebeck_coefficient_microvolt_per_K": {"300 K": 3, "600 K": 3, "900 K": 1}, "undoped_seebeck_coefficient_with_scattering_by_density_of_states_microvolt_per_K": {"300 K": -1, "600 K": -34, "900 K": -54}, "undoped_seebeck_coefficient_by_axis_microvolt_per_K": {"a": {"300 K": 3, "600 K": 3, "900 K": 1}, "b": {"300 K": -13, "600 K": -23, "900 K": -30}, "c": {"300 K": 12, "600 K": 18, "900 K": 20}}, "undoped_conductivity_over_relaxation_time_1e18_per_ohm_m_s": {"300 K": 93, "600 K": 94, "900 K": 96}, "undoped_conductivity_over_relaxation_time_by_axis_1e18_per_ohm_m_s": {"a": {"300 K": 100, "600 K": 100, "900 K": 110}, "b": {"300 K": 66, "600 K": 66, "900 K": 69}, "c": {"300 K": 110, "600 K": 110, "900 K": 110}}, "undoped_carriers_of_each_sign_per_cm3": {"300 K": 9.8e+20, "600 K": 9.9e+20, "900 K": 1e+21}, "fermi_level_below_the_valence_band_top_eV": {"300 K": [0.15, 0.15, 0.16, 0.24], "600 K": [0.15, 0.15, 0.16, 0.24], "900 K": [0.14, 0.14, 0.15, 0.24]}, "conductivity_mass_in_electron_masses": {"300 K": [1.2, 1.2, 1.2, 1.2], "600 K": [1.2, 1.2, 1.2, 1.2], "900 K": [1.2, 1.2, 1.2, 1.2]}, "seebeck_mass_in_electron_masses": {"300 K": [2.0, 2.0, 2.0, 1.7], "600 K": [1.9, 1.9, 1.9, 1.8], "900 K": [1.9, 1.9, 1.8, 1.8]}, "highest_power_factor_over_relaxation_time_1e10_W_per_m_K2_s": {"300 K": 0.078, "600 K": 0.38, "900 K": 1.1}, "doping_at_that_power_factor_per_cm3": {"300 K": 2e+20, "600 K": 1e+21, "900 K": 1e+21}, "seebeck_coefficient_at_that_power_factor_microvolt_per_K": {"300 K": 3, "600 K": 6, "900 K": 11}, "overlap_of_these_bands_eV": 0.75}, "ground_state": {"method": "r²SCAN", "program": "dft", "energy_above_hull_meV_per_atom": 15, "magnetic_order": "none"}, "notes_on_the_results": {"notes": ["The bands are r²SCAN's, corrected by a fit to HSE06's own levels at 76 k-points. Near the edges the fit misses a point that is left out of it by about 8 meV, on average.", "The bands have an overlap of 0.75 eV, against an overlap of 0.76 eV in r²SCAN with spin–orbit coupling. A narrow gap or an overlap can change much with the method, and these results with it.", "Within 0.3 eV of their top, the valence bands have maxima at the zone-boundary point k = (0.5, 0.5, 0) (2 valleys). Here k is in the reciprocal axes of the conventional cell. Valleys with a barrier of under 15 meV between them count as one.", "If the real crystal has a gap, even HSE06 may leave it too narrow or closed, since the structure was relaxed without one, which can move the bonds that set it.", "The undoped crystal's own electrons and holes change the coefficient by 10 μV/K or more up to 10²¹ per cm³ at 300 K, up to 10²¹ at 600 K and up to 10²¹ at 900 K, and the second set's often at heavier doping and lower temperature too. Those values hang on the overlap, and on giving electrons and holes the same relaxation time.", "The undoped values hang on the overlap, and the coefficient above all on the assumption that electrons and holes have the same relaxation time. At 300, 600 and 900 K the two sets disagree even in its sign, so the bands alone don't settle it.", "The highest power factor is sought among the dopings of 10¹⁷ to 10²¹ per cm³ that give the coefficient the carriers' own sign, and leave the Fermi level within 0.5 eV of the overlap. At 600 and 900 K it is still rising at one of those limits. At 300, 600 and 900 K its coefficient is under 100 μV/K in size, so the carriers' own conduction of heat would leave a poor thermoelectric.", "The remaining notes are on the crystal's structure and ground state.", "The crystal lies 15 meV per atom above another structure of this formula, one from our own calculations in space group P-6m2."]}, "run_times": {"this_property": ["r²SCAN+SOC single point with band energies, 8 runs (6 atoms, 648 k-points): from 12 s (bands at 30 k-points) to 31 s (bands at 99 k-points) on 16 vCPUs (AMD EPYC), summing to 2.6 min.", "Gaussian-process model of a hybrid's correction to the bands, 4 runs: 2 to 3 s each on 4 vCPUs (AMD EPYC), summing to 9 s.", "HSE06+SOC single point with band energies, 3 runs (6 atoms, 135 k-points, light settings): from 5.7 min (bands at 14 k-points) to 6.8 min (bands at 18 k-points) on 16 vCPUs (AMD EPYC), summing to 18 min.", "BoltzTraP2, band interpolation and Boltzmann transport (6 atoms, 14 bands, 606 irreducible k-points): 17 s on 4 vCPUs (AMD EPYC).", "BoltzTraP2, band interpolation and search for valleys (6 atoms, 14 bands, 606 irreducible k-points): 10 s on 4 vCPUs (AMD EPYC).", "Together these used 5.6 vCPU-hours."]}}